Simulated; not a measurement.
{"formula": "Ca2Mg2Pd15", "space_group": "R-3m", "property": "relaxed structure and formation energy", "method": {"name": "r²SCAN", "program": "dft", "known_error": "On alloys and other crystals with few anions or none in our tests, it missed measured formation enthalpies by 0.05 eV per atom and volumes by 1.5% on average. Its competing phases and elements may have used any of our builds. Put on one zero, their energies agreed within 0.13 meV per atom in nine of ten, but about one magnetic run in fifty ended in another state."}, "notes": ["A learned potential took the relaxation's first steps, and DFT finished it. No distortion of lower symmetry was looked for, except any that an order of spins or orbitals brings, so the crystal may be unstable against one.", "The hull is built from a list of measured and predicted phases of these elements, in the same method. Most of those were relaxed by a learned potential and then loosely by DFT, which in a few left the potential's cell as it was.", "In our tests the cohesive energies of 22 transition metals missed by 0.4 eV per atom on average, and a compound carries its elements' errors in proportion.", "The states at the Fermi level are averaged over about 0.1 eV.", "A label such as Pd1 counts that element's sites, in the structure's order.", "The formation energy is relative to fcc Ca, hcp Mg and fcc Pd (ferromagnetic in r²SCAN, unlike the real metal; the moments lower that metal by about 10 meV per Pd atom).", "Our list of phases has no other structure of this formula, so none was compared."], "values": {"formation_energy_eV_per_atom": -0.379, "energy_above_hull_meV_per_atom": 69, "cohesive_energy_eV_per_atom": 4.02, "band_gap_eV": 0.0, "states_at_fermi_level_per_eV_per_atom": 0.94, "unenhanced_sommerfeld_coefficient_mJ_per_K2_per_mol_of_atoms": 2.21, "density_g_per_cm3": 8.81, "volume_Å3_per_atom": 17.11, "magnetic_order": "none", "dimensions_of_bonding": 3, "is_polar": false, "nearest_neighbours_Å": {"Pd–Pd": 2.63, "Mg–Pd": 2.76, "Ca–Pd": 3.18}, "neighbours": {"Ca": "18 Pd at 3.18 to 3.64 Å and 1 Mg at 3.41 Å", "Mg": "12 Pd (3 at 2.76, 3 at 2.83 and 6 at 3.08 Å), 1 Mg at 2.81 Å and 1 Ca at 3.41 Å", "Pd1": "8 Pd (4 at 2.63 and 4 at 2.67 Å), 2 Mg at 2.76 Å and 2 Ca at 3.64 Å [icosahedron]", "Pd2": "8 Pd at 2.67 to 2.82 Å, 2 Mg at 3.08 Å and 2 Ca at 3.18 Å", "Pd3": "8 Pd (4 at 2.63, 2 at 2.77 and 2 at 2.82 Å), 1 Mg at 2.83 Å and 3 Ca (1 at 3.20, 1 at 3.41 and 1 at 3.54 Å) [distorted icosahedron]"}, "lowest_mixture_of_other_formulas": [{"formula": "MgPd5", "space_group": "Cmmm", "share_of_atoms": 0.474, "formation_energy_eV_per_atom": -0.334, "structure_is_from": "Alexandria"}, {"formula": "CaPd3", "space_group": "R-3m", "share_of_atoms": 0.421, "formation_energy_eV_per_atom": -0.571, "structure_is_by_analogy": true}, {"formula": "MgPd3", "space_group": "I4/mmm", "share_of_atoms": 0.105, "formation_energy_eV_per_atom": -0.471, "structure_is_from": "the Materials Project"}], "energy_above_that_mixture_meV_per_atom": 69}, "structure": {"cell": {"a": 9.068, "c": 13.693}, "sites": [["Ca", "6c", 0, 0, 0.3518], ["Mg", "6c", 0, 0, 0.1028], ["Pd", "9d", 0.5, 0, 0.5], ["Pd", "18f", 0.3025, 0, 0], ["Pd", "18h", 0.1661, 0.8339, 0.4877]], "relaxed_in": "r²SCAN", "before_relaxation": {"source": "a calculated one from the Alexandria database", "space_group": "R-3m", "cell": {"a": 9.159, "c": 13.818}, "sites": [["Ca", "6c", 0, 0, 0.3517], ["Mg", "6c", 0, 0, 0.1029], ["Pd", "9d", 0.5, 0, 0.5], ["Pd", "18f", 0.3029, 0, 0], ["Pd", "18h", 0.1661, 0.8339, 0.4876]]}}, "notes_on_the_results": {"notes": ["No lower state came from starting with parallel or opposed spins."]}, "run_times": {"relaxation_and_ground_state": ["The learned potential PET-MAD, first guess at the structure, which DFT may not use (19 atoms): 15 s on 4 vCPUs (AMD EPYC).", "r²SCAN single point, 2 runs (19 atoms): 9 s (108 k-points, light settings) and 16 s (32 k-points, spin-polarised) on 4 vCPUs (AMD EPYC).", "r²SCAN single point, 9 runs (19 atoms): from 6 s to 37 s (both of those: 108 k-points, spin-polarised, light settings) on 16 vCPUs (AMD EPYC), summing to 95 s.", "r²SCAN relaxation (19 atoms, 112 k-points, 5 steps): 12 s on 16 vCPUs (AMD EPYC).", "r²SCAN single point with band energies (19 atoms, 175 k-points, bands at 95 k-points): 14 s on 16 vCPUs (AMD EPYC).", "Together these used 35 vCPU-minutes."]}}